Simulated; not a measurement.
{"formula": "NdRh2Si2", "space_group": "I4/mmm", "property": "surface energy and work function", "of": {"face": "(1 0 3)", "termination": "Rh, with Si at 0.33 Å beneath it as cut"}, "method": {"name": "r²SCAN on a slab", "program": "our DFT code", "known_error": "In our r²SCAN tests, work functions were 0.2 eV too low on average and up to 0.7 (37 faces of 16 crystals), and five elements' mean surface energies within 21% of measurement; compounds' are untested."}, "notes": ["The surface stress is rough: in our test on one face of a metal, it went from 0.8 to 1.9 N/m with the mesh and the thickness.", "The slab is bare and stoichiometric. A learned potential (PET-OMat) chose its cut and starting positions, from which r²SCAN relaxed it. A reconstruction may have been missed, and no other thickness was tried.", "The remaining notes are on the crystal's structure and ground state.", "Nd is calculated as trivalent, with its 4f electrons held in the core, so their moment and levels are left out. Its PAW file is pslibrary's, regenerated with an added f projector that was set by agreement with VASP."], "structure": {"cell": {"a": 4.089, "c": 10.144}, "sites": [["Nd", "2a", 0, 0, 0], ["Rh", "4d", 0, 0.5, 0.25], ["Si", "4e", 0, 0, 0.3741]], "relaxed_in": "r²SCAN", "starting_structure": "a measured one from the Crystallography Open Database", "slab": {"atoms": 30, "thickness_A": 15.6, "surface_cell": {"a": 4.09, "b": 8.22, "gamma": 104.4}}}, "values": {"surface_energy_J_per_m2": 1.59, "work_function_eV": 3.94, "tensile_surface_stress_averaged_over_directions_N_per_m": 0.1, "outer_atoms_move_out_from_slab_middle_A": {"Rh": -0.27}}, "ground_state": {"method": "r²SCAN", "program": "our DFT code", "energy_above_hull_meV_per_atom": 0, "magnetic_order_without_4f_moments": "none"}, "notes_on_the_results": {"notes": ["The cut breaks 18.4 Nd–Rh (3.26 Å), 12.3 Nd–Si (3.16 Å), 6.1 Rh–Rh (2.89 Å), 6.1 Rh–Si (2.40 Å) and 3.1 Si–Si (2.55 Å) bonds per nm², for the two new faces together."]}, "run_times": {"this_property": ["The learned potential PET-OMat, first guess at the structure, which DFT may not use (5 atoms): 8 s on 4 vCPUs (Intel Xeon).", "The learned potential PET-OMat, screening and relaxations of candidate slabs, 3 runs (at most 112 atoms): from 41 s (1 face) to 1.9 min (13 faces) on 16 vCPUs (AMD EPYC), summing to 3.5 min.", "Our DFT code, r²SCAN relaxation in a fixed cell, 5 runs (cell with vacuum): from 17 s (15 atoms, 81 k-points, 5 steps) to 78 s (40 atoms, 35 k-points, 6 steps) on 16 vCPUs (AMD EPYC), summing to 3.6 min.", "Our DFT code, r²SCAN single point, 4 runs: from 35 s (5 atoms, 2,548 k-points) to 71 s (5 atoms, 2,450 k-points) on 4 vCPUs (AMD EPYC), summing to 3.5 min.", "Our DFT code, r²SCAN single point, 6 runs: from 33 s (10 atoms, 1,260 k-points) to 83 s (30 atoms, 98 k-points, cell with vacuum) on 16 vCPUs (AMD EPYC), summing to 5.1 min.", "Together these used 3.5 vCPU-hours.", "These runs were for 5 cuts of its faces together."]}}